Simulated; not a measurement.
{"material": "amorphous SiO₂/largely crystalline HfO₂ with an oxide layer of 75% Mo and 25% Ba", "family": "dipole layers between amorphous silica and largely crystalline hafnia", "design": {"dopant": "Mo", "codopant": "Ba", "share": 25}, "added_cations_1e14_per_cm2": {"Ba": 1.81, "Mo": 5.44}, "method": "Learned potentials made this structure. NEP89 quenched the two films, and PET-MAD relaxed them, and then, with every mass set to 25 u, melted the middle of the stack at 5000 K, held it at 3200 K for 4.5 ps, cooled it to 1400 K in 9 ps and then to 100 K, and relaxed it. r²SCAN at 500 eV (PAW, Γ point, dipole correction) then relaxed it for up to 12 steps, towards 0.12 eV/Å. Atoms tagged 0 stayed where the potentials put them, and those tagged 2 moved as one body. The undoped stacks' and crystalline oxides' values were calculated beforehand in the DFT code, with the same PAW files. A threshold shift is the vacuum step of a blank, which is the same stack with a layer of HfO₂, less this stack's.", "check_against_measurements": "This method missed its check: for six elements, differences between mean shifts were 0.32 V off, where 0.25 was allowed and predicting no change gives 0.44. That supports a large change's direction, and not its size. The other quantities are unchecked. No measured shift was compared for Ba. No measured shift was compared for Mo.", "limits": "There is no silicon channel, gate metal or fixed charge, and the layer was put at the interface by hand. The potentials have no explicit long-range electrostatics. PET-MAD's energies favour large dipoles more than r²SCAN's do, so it probably exaggerates differences between layers. The slab's free faces can set its gap. The melt's height is fixed by an assumed volume for each oxide, which the added thickness mostly repeats.", "note": "This is one small glass. Its step scatters from glass to glass by 0.6 to 1.2 V, depending on the layer, so only the mean of many is a prediction. A state's shares are as the DFT code divides it among the atoms, and another division would give other shares.", "zero_of_the_shifts": "The blank only adds HfO₂ to HfO₂, which should shift nothing, yet its vacuum step lies 0.26 ± 0.05 V from that of the stack with no layer, for an unknown cause. So the zero of these shifts is unsure by about that much, and those from the blank were mostly more negative than the measured ones.", "threshold_shift_of_all_cells_V": {"mean": -0.727, "standard_error": 0.089, "cells": 125, "mean_from_the_stack_with_no_layer": -0.458}, "r2SCAN": {"vacuum_step_hafnia_less_silica_eV": -0.386, "slab_gap_eV": 2.331, "highest_filled_state_shares": {"O": 0.95, "Si": 0.0, "Hf": 0.05, "Mo": 0.0, "Ba": 0.0}, "lowest_empty_state_shares": {"O": 0.38, "Si": 0.01, "Hf": 0.02, "Mo": 0.59, "Ba": 0.0}, "threshold_shift_V": -1.206, "largest_force_left_eV_per_angstrom": 0.44, "dopants": {"Ba": {"effective_coordination_number": 5.93, "oxygen_bond_angstrom": 2.719, "share_of_its_oxygens_on_Si": 0.55, "share_of_its_oxygens_on_Hf": 0.0}, "Mo": {"effective_coordination_number": 4.25, "oxygen_bond_angstrom": 1.812, "share_of_its_oxygens_on_Si": 0.14, "share_of_its_oxygens_on_Hf": 0.54}}, "Si_O_Si_bridges": 45, "oxygens_on_one_Si": 6, "O_O_bonds": 0}, "structure_from_the_learned_potentials": {"cell_angstrom": [10.5, 10.5, 30.0], "elements": "O O O Si O Si O Si O O O Si Si O Si O Si O O Si O O O Si Si O O O Si Si O Si O Si O Si O Si O Si O O Si O Si O O O O Si O O O O O O O O O O Si O Si O Si O O O O O Si O O O O O Hf O Hf Hf Hf Hf O O O O Hf O O Hf O O Hf O O Hf O O Hf O O O Hf O O O O Hf O Hf Hf O O O Hf O Hf O Hf O Hf O O Hf O O O O O O O O O O Hf Hf O Hf O Hf O O Hf O O Mo O O O O Mo O O Mo Mo O O O Ba Mo O O O O Ba O O O O O Mo O", "tags": "0001011001011100000101101101110001101010100110110100101011000011010100011111211122112121222222122211211121212212221112121112222121121121221221121111111111111111111111111111", "positions_angstrom": [[5.747, 2.725, 7.357], [1.735, 3.892, 5.388], [0.318, 4.396, 7.535], [6.299, 3.029, 8.831], [6.294, 5.914, 7.217], [4.471, 2.75, 11.27], [1.29, 3.549, 9.639], [0.259, 4.372, 5.907], [9.318, 0.576, 5.127], [9.029, 4.957, 12.604], [5.131, 6.697, 5.121], [9.911, 8.41, 11.018], [0.656, 4.903, 9.005], [0.302, 1.992, 11.733], [8.843, 1.992, 5.787], [10.344, 5.91, 5.504], [7.461, 5.685, 8.319], [9.013, 8.357, 5.766], [1.593, 8.544, 7.491], [6.81, 7.97, 10.342], [6.5, 4.325, 5.166], [5.828, 8.913, 9.359], [10.237, 9.809, 11.807], [5.953, 2.95, 5.768], [1.684, 7.858, 8.952], [6.037, 7.927, 11.73], [3.918, 0.04, 8.353], [9.95, 5.298, 10.042], [10.194, 5.473, 11.675], [4.347, 8.964, 8.692], [9.634, 3.344, 5.297], [9.035, 6.769, 5.968], [1.346, 0.962, 8.159], [1.377, 3.106, 11.195], [7.303, 3.331, 11.669], [6.416, 5.857, 5.588], [0.413, 8.409, 9.748], [2.049, 9.017, 6.008], [7.03, 1.754, 9.51], [10.226, 0.905, 8.19], [6.998, 6.499, 9.639], [4.352, 7.884, 7.46], [3.193, 3.701, 6.116], [1.653, 6.217, 8.952], [4.825, 2.826, 14.06], [0.735, 9.336, 5.151], [3.126, 8.321, 9.641], [4.766, 7.997, 14.57], [9.304, 1.963, 7.356], [7.06, 1.853, 11.126], [8.743, 6.346, 7.541], [9.842, 10.011, 7.463], [1.077, 4.551, 11.965], [4.4, 3.028, 5.203], [8.356, 8.502, 10.534], [3.531, 5.275, 6.597], [5.047, 3.441, 9.876], [2.877, 2.466, 11.247], [7.236, 1.981, 5.452], [2.794, 10.474, 6.115], [9.833, 9.723, 5.863], [7.792, 6.409, 5.013], [9.794, 0.78, 11.299], [8.201, 0.884, 11.777], [3.943, 6.858, 6.224], [9.737, 0.883, 9.703], [7.516, 4.09, 8.636], [10.326, 7.093, 11.891], [2.828, 7.73, 5.41], [3.059, 2.506, 7.238], [2.815, 0.906, 7.468], [5.471, 1.438, 11.495], [0.06, 2.946, 19.222], [9.93, 0.428, 18.065], [7.988, 8.685, 14.637], [1.291, 7.072, 16.411], [0.508, 5.577, 24.557], [7.045, 5.57, 19.048], [5.478, 10.26, 18.578], [0.519, 1.762, 20.818], [2.259, 8.242, 23.452], [7.507, 5.578, 24.557], [2.71, 9.788, 13.685], [9.518, 5.793, 17.539], [7.508, 6.83, 22.973], [6.716, 9.805, 16.841], [9.257, 8.241, 23.455], [5.772, 2.465, 21.268], [7.505, 4.106, 23.169], [5.754, 2.99, 23.459], [0.506, 9.356, 23.169], [9.256, 4.43, 24.984], [7.508, 0.325, 24.563], [7.505, 1.579, 22.981], [4.505, 10.08, 20.37], [0.507, 0.324, 24.563], [5.762, 9.678, 24.984], [2.257, 4.428, 24.986], [5.387, 6.357, 17.902], [2.165, 2.771, 21.441], [7.51, 9.359, 23.165], [5.914, 7.965, 21.355], [7.575, 6.842, 20.711], [6.378, 2.347, 13.981], [5.752, 1.622, 24.935], [3.852, 6.372, 16.554], [2.255, 6.87, 24.924], [8.943, 4.208, 18.872], [5.757, 6.873, 24.926], [4.006, 5.578, 24.555], [3.96, 2.796, 17.186], [4.004, 4.104, 23.166], [9.255, 9.676, 24.987], [9.259, 1.62, 24.935], [0.42, 7.008, 20.847], [9.244, 8.093, 21.311], [4.148, 7.986, 20.493], [2.254, 1.618, 24.937], [9.076, 9.621, 19.307], [5.754, 4.432, 24.981], [3.684, 1.564, 20.696], [9.388, 5.678, 20.379], [0.205, 8.313, 19.213], [2.255, 2.987, 23.462], [0.507, 6.829, 22.971], [4.007, 6.83, 22.971], [2.26, 9.676, 24.982], [4.755, 8.329, 18.48], [9.259, 6.871, 24.929], [9.396, 0.372, 20.836], [7.307, 3.116, 19.448], [0.507, 1.578, 22.979], [4.606, 1.554, 18.743], [7.205, 0.261, 19.45], [9.255, 2.99, 23.46], [0.206, 2.068, 17.324], [4.004, 1.579, 22.979], [5.76, 8.242, 23.452], [6.19, 5.125, 21.322], [4.009, 0.325, 24.562], [4.012, 9.358, 23.168], [9.183, 2.882, 21.367], [7.679, 1.651, 20.9], [0.507, 4.104, 23.169], [9.02, 2.852, 14.385], [0.296, 6.967, 17.801], [7.054, 4.914, 14.49], [1.246, 6.116, 19.06], [4.602, 3.71, 12.614], [2.07, 2.879, 17.353], [2.781, 0.344, 15.056], [9.195, 3.252, 17.147], [6.838, 6.957, 16.538], [3.259, 7.587, 15.373], [7.844, 3.738, 13.547], [2.761, 9.21, 16.143], [2.244, 7.919, 21.25], [4.376, 3.594, 15.373], [4.105, 6.415, 12.172], [7.763, 8.445, 16.326], [1.993, 0.684, 20.084], [3.846, 1.52, 13.871], [1.229, 1.066, 15.464], [3.981, 3.628, 20.052], [6.041, 10.024, 13.451], [4.111, 0.87, 16.33], [9.395, 8.436, 17.088], [2.424, 6.827, 14.055], [4.53, 6.138, 19.706], [7.669, 8.142, 19.173], [5.66, 4.163, 19.963], [5.198, 4.297, 17.944]]}, "structure_after_r2SCAN": {"cell_angstrom": [10.5, 10.5, 30.0], "elements": "O O O Si O Si O Si O O O Si Si O Si O Si O O Si O O O Si Si O O O Si Si O Si O Si O Si O Si O Si O O Si O Si O O O O Si O O O O O O O O O O Si O Si O Si O O O O O Si O O O O O Hf O Hf Hf Hf Hf O O O O Hf O O Hf O O Hf O O Hf O O Hf O O O Hf O O O O Hf O Hf Hf O O O Hf O Hf O Hf O Hf O O Hf O O O O O O O O O O Hf Hf O Hf O Hf O O Hf O O Mo O O O O Mo O O Mo Mo O O O Ba Mo O O O O Ba O O O O O Mo O", "tags": "0001011001011100000101101101110001101010100110110100101011000011010100011111211122112121222222122211211121212212221112121112222121121121221221121111111111111111111111111111", "positions_angstrom": [[5.747, 2.725, 7.357], [1.735, 3.892, 5.388], [0.318, 4.396, 7.535], [6.31, 3.01, 8.843], [6.294, 5.914, 7.217], [4.534, 2.726, 11.352], [1.368, 3.578, 9.654], [0.259, 4.372, 5.907], [9.318, 0.576, 5.127], [9.011, 5.02, 12.535], [5.131, 6.697, 5.121], [9.975, 8.436, 10.97], [0.711, 4.911, 8.993], [0.353, 2.005, 11.719], [8.843, 1.992, 5.787], [10.344, 5.91, 5.504], [7.461, 5.685, 8.319], [9.013, 8.357, 5.766], [1.593, 8.544, 7.491], [6.915, 8.054, 10.284], [6.5, 4.325, 5.166], [5.873, 8.926, 9.316], [10.291, 9.818, 11.794], [5.953, 2.95, 5.768], [1.754, 7.858, 8.947], [6.316, 8.133, 11.752], [3.918, 0.04, 8.353], [9.992, 5.305, 10.012], [10.223, 5.504, 11.637], [4.374, 8.97, 8.688], [9.634, 3.344, 5.297], [9.035, 6.769, 5.968], [1.346, 0.962, 8.159], [1.428, 3.147, 11.218], [7.402, 3.298, 11.654], [6.416, 5.857, 5.588], [0.509, 8.432, 9.75], [2.049, 9.017, 6.008], [7.053, 1.733, 9.512], [10.226, 0.905, 8.19], [7.027, 6.53, 9.644], [4.352, 7.884, 7.46], [3.193, 3.701, 6.116], [1.691, 6.223, 8.9], [5.007, 2.785, 14.174], [0.735, 9.336, 5.151], [3.17, 8.341, 9.626], [5.446, 7.933, 14.926], [9.304, 1.963, 7.356], [7.099, 1.818, 11.132], [8.743, 6.346, 7.541], [9.842, 10.011, 7.463], [1.063, 4.568, 11.982], [4.4, 3.028, 5.203], [8.475, 8.556, 10.358], [3.531, 5.275, 6.597], [5.094, 3.401, 9.932], [2.929, 2.524, 11.333], [7.236, 1.981, 5.452], [2.794, 10.474, 6.115], [9.833, 9.723, 5.863], [7.792, 6.409, 5.013], [9.852, 0.791, 11.292], [8.263, 0.874, 11.79], [3.943, 6.858, 6.224], [9.753, 0.903, 9.703], [7.516, 4.09, 8.636], [10.321, 7.12, 11.863], [2.828, 7.73, 5.41], [3.059, 2.506, 7.238], [2.815, 0.906, 7.468], [5.534, 1.412, 11.549], [0.717, 2.822, 19.481], [10.554, 0.262, 18.371], [8.498, 8.658, 14.863], [1.941, 7.023, 16.68], [1.218, 5.414, 24.826], [7.736, 5.414, 19.304], [6.227, 10.001, 18.987], [1.222, 1.66, 21.091], [2.969, 8.078, 23.722], [8.216, 5.414, 24.826], [3.383, 9.605, 14.022], [10.183, 5.656, 17.749], [8.218, 6.667, 23.243], [7.351, 9.68, 17.177], [9.967, 8.078, 23.725], [6.467, 2.345, 21.509], [8.215, 3.943, 23.439], [6.464, 2.827, 23.728], [1.216, 9.193, 23.439], [9.965, 4.266, 25.254], [8.218, 0.162, 24.832], [8.215, 1.416, 23.251], [5.152, 9.887, 20.704], [1.217, 0.161, 24.833], [6.472, 9.515, 25.254], [2.967, 4.264, 25.256], [6.065, 6.192, 18.144], [2.897, 2.626, 21.698], [8.22, 9.195, 23.435], [6.616, 7.785, 21.619], [8.275, 6.681, 20.98], [6.572, 2.324, 13.987], [6.462, 1.459, 25.205], [4.488, 6.317, 16.857], [2.965, 6.707, 25.194], [9.624, 4.079, 19.054], [6.467, 6.71, 25.196], [4.716, 5.414, 24.824], [4.639, 2.652, 17.428], [4.713, 3.941, 23.436], [9.965, 9.513, 25.257], [9.968, 1.457, 25.205], [1.114, 6.84, 21.101], [9.944, 7.929, 21.578], [4.839, 7.741, 20.803], [2.964, 1.454, 25.207], [9.754, 9.486, 19.659], [6.464, 4.269, 25.25], [4.37, 1.388, 20.915], [10.081, 5.529, 20.598], [0.852, 8.162, 19.471], [2.965, 2.824, 23.731], [1.216, 6.666, 23.241], [4.717, 6.667, 23.241], [2.969, 9.512, 25.252], [5.447, 8.108, 18.82], [9.969, 6.708, 25.198], [10.124, 0.257, 21.146], [8.0, 2.971, 19.682], [1.217, 1.414, 23.249], [5.288, 1.233, 18.86], [7.913, 0.105, 19.839], [9.965, 2.826, 23.73], [0.89, 1.868, 17.619], [4.714, 1.415, 23.249], [6.47, 8.078, 23.722], [6.883, 4.938, 21.585], [4.719, 0.162, 24.832], [4.721, 9.194, 23.438], [9.898, 2.762, 21.646], [8.394, 1.548, 21.189], [1.217, 3.941, 23.439], [9.092, 3.087, 14.455], [0.944, 6.846, 18.057], [6.982, 5.005, 14.328], [1.934, 5.988, 19.282], [4.736, 3.64, 12.718], [2.768, 2.663, 17.653], [3.286, 0.265, 15.31], [9.91, 3.078, 17.352], [7.494, 6.831, 16.779], [3.9, 7.575, 15.712], [7.901, 3.8, 13.514], [3.416, 9.178, 16.511], [2.929, 7.737, 21.51], [4.76, 3.523, 15.558], [5.027, 6.264, 12.801], [8.38, 8.35, 16.554], [2.663, 0.59, 20.266], [3.962, 1.553, 14.0], [1.672, 0.83, 15.802], [4.697, 3.349, 20.122], [6.471, 10.019, 13.695], [4.729, 0.858, 16.293], [10.022, 8.285, 17.268], [3.098, 6.802, 14.383], [5.238, 5.884, 19.97], [8.328, 8.015, 19.467], [6.369, 4.011, 20.194], [5.931, 4.143, 18.116]]}, "run_times": ["melt and quench of 2 cells with the learned potential PET-MAD, 64 runs (172 atoms): 2,215 to 5,011 s each on 4 vCPUs (AMD EPYC, Intel Xeon).", "r²SCAN relaxation, 128 runs (172 atoms): 112 to 2,247 s each on 16 vCPUs (AMD EPYC, Intel Xeon).", "HSE06 single point, 4 runs (172 atoms): 556 to 752 s each on 16 vCPUs (AMD EPYC, Intel Xeon)."]}